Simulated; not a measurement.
{"formula": "Y6Co2Sn", "space_group": "Immm", "property": "Mössbauer parameters", "of": {"nucleus": "119Sn"}, "method": {"name": "r²SCAN", "program": "dft", "known_error": "In our tests its isomer shifts missed 27 measured ones by 0.12 mm/s on average, and its splittings were typically a quarter off, and too large for tin(II)."}, "notes": ["The parameters are for atoms at rest. Velocities are for the γ ray of 23.87 keV. The splitting has the sign of eQVzz, for the excited level's tabulated quadrupole moment Q of −132 mb (Stone, IAEA, INDC(NDS)-0833, 2021). A site's number counts its element's sites in the structure's order.", "The hyperfine field rests on the calculated magnetic order, leaves out its orbital and dipolar parts, and isn't given as a value. At Sb in Pd₂MnSb it was 15% too large (Phys. Rev. C 13, OSTI 7362589).", "The isomer shift is against CaSnO₃ or SnO₂, from the density at the nucleus by a straight line that is fitted to the measured shifts of 27 sites. How well it ranks similar crystals hasn't been tested.", "Spin–orbit coupling is left out, which can move the gradients at and beside Sn. In our tests it moved some heavy elements' by next to nothing, and Bi's in Bi₂Se₃ by over half.", "The gradients are those of the magnetic state, whose order, uneven filling of the orbitals or slight distortion can give a site a gradient or an asymmetry that the structure's symmetry forbids.", "The remaining notes are on the crystal's structure and ground state.", "r²SCAN puts the magnetic metals Cr, Fe and Co too low in energy beside many of their compounds, so one that has been made can seem unstable, most of all where that element is among its competing phases.", "r²SCAN can give a metal moments that are too large, or that the real one lacks, and can choose the wrong order."], "caution": "The crystal's structure or ground state is in some doubt; see the notes after the results.", "structure": {"cell": {"a": 9.587, "b": 9.708, "c": 9.965}, "sites": [["Y", "8l", 0, 0.2864, 0.228], ["Y", "8m", 0.1985, 0, 0.1839], ["Y", "8n", 0.2876, 0.3159, 0], ["Co", "4g", 0, 0.1147, 0], ["Co", "4i", 0, 0, 0.3912], ["Sn", "2b", 0, 0.5, 0.5], ["Sn", "2d", 0.5, 0, 0.5]], "relaxed_in": "r²SCAN", "starting_structure": "a calculated one from the Materials Project"}, "values": {"sites": {"Sn1": {"isomer_shift_mm_per_s": 1.68, "quadrupole_splitting_mm_per_s": -0.51, "Vzz_1e21_V_per_m2": 5.98, "asymmetry": 0.4, "Vzz_axis": "along b", "contact_hyperfine_field_T": null}, "Sn2": {"isomer_shift_mm_per_s": 1.86, "quadrupole_splitting_mm_per_s": 0.23, "Vzz_1e21_V_per_m2": -2.7, "asymmetry": 0.52, "Vzz_axis": "along b", "contact_hyperfine_field_T": null}}, "mean_isomer_shift_mm_per_s": 1.77}, "ground_state": {"method": "r²SCAN", "program": "dft", "energy_above_hull_meV_per_atom": 33, "magnetic_order": "ferrimagnetic", "kind_of_order_is_decided_in_this_method": false}, "notes_on_the_results": {"notes": ["At Sn1 the calculation gives a contact hyperfine field of −3.8 T, counted as positive along the crystal's net spin moment.", "At Sn2 the calculation gives a contact hyperfine field of +2.6 T, counted as positive along the crystal's net spin moment.", "By Löwdin's projections, Sn1's valence shell holds 1.40 s and 3.42 p electrons, of which the p orbital along the axis of Vzz holds 1.10 electrons, and the two across it 1.16 each on average; Sn2's valence shell holds 1.37 s and 3.27 p electrons, of which the p orbital along the axis of Vzz holds 1.09 electrons, and the two across it 1.09 each on average. These counts move charge from anions to cations, so they compare only between sites with like neighbours, and to about 0.03 electron. In our tests an imbalance of under 0.2 electron followed the gradient poorly. In a few test crystals an s electron was worth about +3.6 mm/s of shift, and a p electron −0.4.", "The remaining notes are on the crystal's structure and ground state.", "The magnetic order is undecided, since the lowest states are too close to rank with confidence."]}, "run_times": {"this_property": ["r²SCAN single point with electric field gradients, 2 runs (18 atoms, spin-polarised): 36 s (192 k-points) and 77 s (500 k-points) on 16 vCPUs (AMD EPYC).", "r²SCAN single point (18 atoms, 192 k-points, spin-polarised): 2.2 min on 16 vCPUs (Intel Xeon).", "Together these used 66 vCPU-minutes."]}}